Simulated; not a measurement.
{"formula": "YBiTe3", "space_group": "P2_1/m", "property": "refractive index and optical absorption", "method": {"name": "r²SCAN+rVV10 by independent particles, moved to HSE06's gap, without excitons, local fields, phonons or spin–orbit coupling", "program": "dft", "known_error": "In our test on PbTe, whose gap spin–orbit coupling nearly closes, this method falsely made it a solar cell of 28% efficiency."}, "notes": ["If p, d or f levels of Bi and Te form a band edge, spin–orbit coupling mixes them, which can brighten a weak or forbidden transition, though not one that parity forbids.", "The onsets share the error of HSE06's gap. In our tests on 56 compounds of Tl, Pb or Bi, HSE06 without spin–orbit coupling missed the measured gap by 0.5 eV on average, and was usually too wide.", "The remaining notes are on the crystal's structure and ground state.", "The ground state's two gaps alone don't show whether spin–orbit coupling has inverted the bands.", "Without spin–orbit coupling, the gap in r²SCAN+rVV10 of a compound of Pb, Bi or Po can be far wider than the real one, as it is in PbTe and Bi₂Te₃.", "With spin–orbit coupling a gap in r²SCAN+rVV10 is usually too narrow, unless the bands are inverted, so it needn't be nearer the real one than the gap without."], "caution": "Some of these results are doubtful; see the notes after them.", "structure": {"cell": {"a": 7.573, "b": 4.362, "c": 11.111, "beta": 101.67}, "sites": [["Y", "2e", 0.2341, 0.25, 0.4897], ["Bi", "2e", 0.3564, 0.25, 0.8558], ["Te", "2e", 0.5407, 0.25, 0.3454], ["Te", "2e", 0.7558, 0.25, 0.9869], ["Te", "2e", 0.9704, 0.25, 0.6698]], "relaxed_in": "r²SCAN+rVV10", "starting_structure": "a calculated one from the Alexandria database"}, "values": {"refractive_index_at_long_wavelengths": 3.44, "electronic_permittivity": 11.8, "refractive_index_at_589_nm": 4.7, "refractive_index_at_589_nm_by_polarisation": {"at 21° from a": 4.31, "at 33° from c": 4.9, "along b": 4.89}, "birefringence_at_long_wavelengths": 0.239, "birefringence_at_589_nm": 0.595, "abbe_number": null, "onset_of_direct_absorption_at_1_per_μm_eV": 1.76, "onset_above_band_gap_eV": 0.26, "onset_of_direct_absorption_at_10_per_μm_eV": 2.04, "direct_absorption_at_589_nm_per_μm": 12, "efficiency_of_an_ideal_solar_cell_0.5_μm_thick_by_direct_absorption_percent": 23.1}, "ground_state": {"method": "r²SCAN+rVV10", "program": "dft", "energy_above_hull_meV_per_atom": 32, "magnetic_order": "none"}, "notes_on_the_results": {"notes": ["Spin–orbit coupling takes much of HSE06's gap, so this spectrum, which lacks it, may be far from the real one.", "Every transition is moved up by 0.31 eV, which makes the least direct gap 1.64 eV, as in HSE06. The band gap in HSE06 is 1.50 eV, and without phonons nothing is absorbed between the two.", "The transition across r²SCAN+rVV10's least direct gap, at Γ, is forbidden or nearly so: its Kane energy 2|p|²/m is under 0.01 eV. The first transition at that point whose mean Kane energy is 1 eV or more lies 0.62 eV higher.", "The polarisations' onsets lie close together: their spread, from where one reaches 1 per μm to where all do, is 0.05 eV.", "Up to 9 eV, the mean ε₂, smoothed by 0.1 eV, has peaks of 21 at 2.7 eV and 4.6 at 7.6 eV.", "Light of 589 nm lies above the direct gap, so the index there is the real part of a complex one, which we haven't tested and which can change fast with the wavelength. The mean index rises by 0.4391 from 656 to 486 nm, for an Abbe number of 8.4, which doesn't count, since the crystal absorbs at or near those wavelengths.", "Sunlight (AM1.5G) offers 28.9 mA/cm² above the band gap of 1.50 eV, of which a film 500 nm thick on a mirror, with no reflection at its front, absorbs 21.0 by direct transitions. With only the radiative loss of a perfect absorber with that gap, a film's efficiency would be 23.1%.", "Spin–orbit coupling, which is left out, narrows the least direct gap by 0.87 eV, and may move the onsets by as much. A solar cell's efficiency could be far from this one.", "The remaining notes are on the crystal's structure and ground state.", "Another structure of this formula, one from the Materials Project in space group R3m, lies 6 meV per atom below the crystal."]}, "run_times": {"this_property": ["HSE06 single point with band energies (10 atoms, 50 k-points, bands at 8 k-points): 34 s on 16 vCPUs (AMD EPYC).", "r²SCAN+rVV10 single point with independent-particle optics (10 atoms, 48 k-points, 24-point k-mesh for the optics, 146 bands, k·p interpolation between the k-points): 70 s on 4 vCPUs (AMD EPYC).", "r²SCAN+rVV10 single point with independent-particle optics (10 atoms, 48 k-points, 1 k-point for the optics, 28 empty bands): 30 s on 4 vCPUs (AMD EPYC).", "Together these used 16 vCPU-minutes."]}}